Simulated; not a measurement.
{"formula": "C8H14K2O12", "space_group": "P2_1/c", "property": "electric field gradients and quadrupole couplings", "method": {"name": "r²SCAN+rVV10", "program": "dft", "known_error": "In our tests on 74 crystals, 83 quadrupole couplings of various elements lay typically 10% from the measured ones, and within 25% four times in five, though small ones can be far off."}, "notes": ["The gradients are for atoms at rest. Vzz is the tensor's principal value of largest size. A coupling is the size of eQVzz/h, for the isotope's tabulated quadrupole moment Q (Stone, IAEA, INDC(NDS)-0833, 2021). A site's number counts its element's sites in the structure's order.", "Our tests had no ²H. Where water or a CH₃, NH₃ or NH₄ group turns, a measured coupling is an average, and can be far smaller.", "The remaining notes are on the crystal's structure and ground state.", "The gap in r²SCAN+rVV10 is typically 20 to 30% too narrow, by our tests."], "caution": "Some of these results are doubtful; see the notes after them.", "structure": {"cell": {"a": 8.301, "b": 13.498, "c": 6.303, "beta": 103.44}, "sites": [["K", "4e", 0.0398, 0.1494, 0.3837], ["H", "4e", 0.0261, 0.0823, 0.8543], ["H", "4e", 0.1539, 0.5612, 0.7764], ["H", "4e", 0.2497, 0.6886, 0.582], ["H", "4e", 0.2608, 0.7251, 0.9285], ["H", "4e", 0.265, 0.5156, 0.4862], ["H", "4e", 0.4141, 0.2287, 0.524], ["H", "4e", 0.4153, 0.5577, 0.2205], ["C", "4e", 0.3275, 0.137, 0.0096], ["C", "4e", 0.3742, 0.0303, 0.9966], ["C", "4e", 0.4749, 0.0034, 0.8231], ["C", "4e", 0.4988, 0.5867, 0.8255], ["O", "4e", 0.0384, 0.5433, 0.7658], ["O", "4e", 0.182, 0.7287, 0.4672], ["O", "4e", 0.1866, 0.1647, 0.013], ["O", "4e", 0.3545, 0.6158, 0.8238], ["O", "4e", 0.3714, 0.1234, 0.5545], ["O", "4e", 0.4513, 0.198, 0.0192]], "relaxed_in": "r²SCAN+rVV10", "starting_structure": "a measured one from the Crystallography Open Database"}, "values": {"sites": {"K": {"Vzz_1e21_V_per_m2": -1.52, "asymmetry": 0.35, "Vzz_axis": "at 34° to its shortest bond (to O)", "isotope": "39K", "quadrupole_coupling_size_MHz": 2.21, "highest_NQR_line_MHz": 1.13}, "H1": {"Vzz_1e21_V_per_m2": 3.7, "asymmetry": 0.13, "isotope": "2H", "quadrupole_coupling_size_MHz": 0.256, "highest_NQR_line_MHz": 0.2}, "H2": {"Vzz_1e21_V_per_m2": 3.6, "asymmetry": 0.12, "isotope": "2H", "quadrupole_coupling_size_MHz": 0.249, "highest_NQR_line_MHz": 0.194}, "H3": {"Vzz_1e21_V_per_m2": 3.84, "asymmetry": 0.12, "isotope": "2H", "quadrupole_coupling_size_MHz": 0.265, "highest_NQR_line_MHz": 0.207}, "H4": {"Vzz_1e21_V_per_m2": 3.7, "asymmetry": 0.13, "isotope": "2H", "quadrupole_coupling_size_MHz": 0.256, "highest_NQR_line_MHz": 0.2}, "H5": {"Vzz_1e21_V_per_m2": 2.76, "asymmetry": 0.03, "isotope": "2H", "quadrupole_coupling_size_MHz": 0.191, "highest_NQR_line_MHz": 0.144}, "H6": {"Vzz_1e21_V_per_m2": 1.67, "asymmetry": 0.18, "isotope": "2H", "quadrupole_coupling_size_MHz": 0.115, "highest_NQR_line_MHz": 0.092}, "H7": {"Vzz_1e21_V_per_m2": 2.67, "asymmetry": 0.01, "isotope": "2H", "quadrupole_coupling_size_MHz": 0.185, "highest_NQR_line_MHz": 0.139}, "C1": {"Vzz_1e21_V_per_m2": 4.07, "asymmetry": 0.71}, "C2": {"Vzz_1e21_V_per_m2": -1.06, "asymmetry": 0.46}, "C3": {"Vzz_1e21_V_per_m2": -1.35, "asymmetry": 0.11}, "C4": {"Vzz_1e21_V_per_m2": 4.02, "asymmetry": 0.33}, "O1": {"Vzz_1e21_V_per_m2": -13.7, "asymmetry": 0.85, "isotope": "17O", "quadrupole_coupling_size_MHz": 8.47, "highest_NQR_line_MHz": 2.3}, "O2": {"Vzz_1e21_V_per_m2": -14.1, "asymmetry": 0.8, "isotope": "17O", "quadrupole_coupling_size_MHz": 8.75, "highest_NQR_line_MHz": 2.39}, "O3": {"Vzz_1e21_V_per_m2": -14.2, "asymmetry": 0.24, "isotope": "17O", "quadrupole_coupling_size_MHz": 8.77, "highest_NQR_line_MHz": 2.6}, "O4": {"Vzz_1e21_V_per_m2": -13.1, "asymmetry": 0.52, "isotope": "17O", "quadrupole_coupling_size_MHz": 8.13, "highest_NQR_line_MHz": 2.33}, "O5": {"Vzz_1e21_V_per_m2": -11.4, "asymmetry": 0.71, "isotope": "17O", "quadrupole_coupling_size_MHz": 7.05, "highest_NQR_line_MHz": 1.96}, "O6": {"Vzz_1e21_V_per_m2": 11.8, "asymmetry": 0.04, "isotope": "17O", "quadrupole_coupling_size_MHz": 7.32, "highest_NQR_line_MHz": 2.2}}}, "ground_state": {"method": "r²SCAN+rVV10", "program": "dft", "energy_above_hull_meV_per_atom": 100, "magnetic_order": "none"}, "notes_on_the_results": {"notes": ["Where the asymmetry is near 1, Vzz's sign and axis say little."]}, "run_times": {"this_property": ["r²SCAN+rVV10 single point with electric field gradients (72 atoms, 60 k-points): 28 s on 16 vCPUs (AMD EPYC)."]}}